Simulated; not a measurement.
{"formula": "K3YbAt6", "space_group": "C2", "property": "relaxed structure and formation energy", "method": {"name": "r²SCAN+rVV10", "program": "our DFT code", "known_error": "On compounds with a large volume per atom in our tests, it missed measured formation enthalpies by 0.06 eV per atom and volumes by 1.7% on average."}, "notes": ["The values with spin–orbit coupling rest on a further run, with no atom moved and the spins started along c. All the others leave it out. In our tests on six compounds, our DFT code and VASP differed by 0.01 eV per atom on average in the coupling's effect on the formation energy.", "The hull is built from a list of measured and predicted phases of these elements, in the same method. Most of those were relaxed by a learned potential and then loosely by DFT, which in a few left the potential's cell as it was.", "The states at the Fermi level are averaged over about 0.1 eV.", "A label such as K1 counts that element's sites, in the structure's order.", "The formation energy is relative to bcc K, fcc Yb and solid At₂ (a calculated form, as the solid has never been made).", "Our list of phases has no other structure of this formula, so none was compared.", "Nearly all the compounds of At from which the hull is built are copies of like elements' compounds, so a missing competing phase is likelier than usual.", "r²SCAN binds trivalent Yb too weakly, by about 0.6 eV for each Yb atom beyond its usual error, and divalent YbCl₂ by 0.4, in our tests against measurement. It also puts Yb's filled 4f levels too high, which narrows the gap of a compound of divalent Yb or closes it. Spin–orbit coupling, left out unless a result names it, is strong in At. In our r²SCAN tests it raised four astatides' formation energies by 0.2 eV per At atom, lowered KAtF₄'s by as much, and narrowed the astatides' gaps by up to 0.9 eV.", "Astatine has no stable isotope, so this crystal is radioactive.", "r²SCAN+rVV10 can give a metal moments that are too large, or that the real one lacks, and can choose the wrong order."], "caution": "Some of these results are doubtful; see the notes after them.", "values": {"formation_energy_eV_per_atom": -1.308, "energy_above_hull_meV_per_atom": 51, "band_gap_eV": 0.0, "states_at_fermi_level_per_eV_per_atom": 0.39, "unenhanced_sommerfeld_coefficient_mJ_per_K2_per_mol_of_atoms": 0.91, "density_g_per_cm3": 5.38, "volume_Å3_per_atom": 47.82, "magnetic_order": "ferromagnetic", "kind_of_order_is_decided_in_this_method": false, "net_moment_μB_per_formula_unit": 0.86, "formation_energy_with_spin_orbit_eV_per_atom": -1.21, "band_gap_with_spin_orbit_eV": 0.0, "states_at_fermi_level_with_spin_orbit_per_eV_per_atom": 0.67, "dimensions_of_bonding": 3, "is_polar": true, "nearest_neighbours_Å": {"Yb–At": 3.13, "K–At": 3.49}, "neighbours": {"K1 and K2": "6 At at 3.51 to 3.62 Å [KAt₆ octahedron, angles 77 to 97°]", "K3": "6 At (2 at 3.49 and 4 at 3.51 Å) [KAt₆ octahedron, angles 76 to 101°]", "Yb": "6 At (2 at 3.13 and 4 at 3.14 Å) [YbAt₆ octahedron]", "At1, At2 and At3": "1 Yb at 3.13 to 3.14 Å and 3 K at 3.49 to 3.62 Å"}, "lowest_mixture_of_other_formulas": [{"formula": "KAt", "space_group": "Fm-3m", "share_of_atoms": 0.55, "formation_energy_eV_per_atom": -1.491, "structure_is_by_analogy": true}, {"formula": "Yb2At5", "space_group": "P2_1/m", "share_of_atoms": 0.35, "formation_energy_eV_per_atom": -1.324, "structure_is_by_analogy": true}, {"formula": "KAt3", "space_group": "Pnma", "share_of_atoms": 0.1, "formation_energy_eV_per_atom": -0.754, "structure_is_by_analogy": true}], "energy_above_that_mixture_meV_per_atom": 51}, "structure": {"cell": {"a": 8.656, "b": 14.968, "c": 8.013, "beta": 112.89}, "sites": [["K", "2a", 0, 0, 0], ["K", "2a", 0, 0.3371, 0], ["K", "2b", 0, 0.8497, 0.5], ["Yb", "2a", 0, 0.6684, 0], ["At", "4c", 0.2111, 0.6648, 0.7586], ["At", "4c", 0.2436, 0.8144, 0.2466], ["At", "4c", 0.236, 0.5228, 0.2537]], "relaxed_in": "r²SCAN+rVV10", "before_relaxation": {"source": "a guess, made by putting other elements into a structure that a learned potential had relaxed, and scaling its cell", "space_group": "C2", "cell": {"a": 8.71, "b": 14.826, "c": 8.555, "beta": 110.58}, "sites": [["K", "2a", 0, 0, 0], ["K", "2a", 0, 0.3287, 0], ["K", "2b", 0, 0.841, 0.5], ["Yb", "2a", 0, 0.6604, 0], ["At", "4c", 0.2103, 0.6638, 0.7761], ["At", "4c", 0.2202, 0.8087, 0.2236], ["At", "4c", 0.2277, 0.5143, 0.2251]]}}, "notes_on_the_results": {"notes": ["One compound that might be among its lowest competing phases, Yb₆At₁₃ (structure by analogy, space group P-1, with 38 atoms in its primitive cell), went uncalculated, so the energy above the hull may be too low.", "DFT reaches this structure both by itself and after a learned potential has taken the relaxation's first steps. No distortion of lower symmetry was looked for, except any that an order of spins or orbitals brings, so the crystal may be unstable against one.", "The magnetic order is undecided, since the lowest states are too close to rank with confidence.", "Spin–orbit coupling's change in the states at the Fermi level is so large that it may come from a sharp peak in the density of states, and is then unreliable."]}, "run_times": {"relaxation_and_ground_state": ["The learned potential PET-MAD, first guess at the structure, which DFT may not use (10 atoms): 13 s on 4 vCPUs (AMD EPYC).", "Our DFT code, r²SCAN+rVV10 single point, 2 runs (10 atoms, 3×3×3 k-mesh, spin-polarised): 7.0 to 7.9 min each on 4 vCPUs (Intel Xeon).", "Our DFT code, r²SCAN+rVV10 single point, 14 runs (light settings): from 47 s (10 atoms, 80 k-points) to 27 min (20 atoms, 32 k-points, spin-polarised) on 16 vCPUs (Intel Xeon), summing to 61 min.", "Our DFT code, r²SCAN+rVV10 single point, 2 runs (20 atoms, spin-polarised): 29 min (45 k-points) and 38 min (108 k-points) on 32 vCPUs (Intel Xeon).", "Our DFT code, r²SCAN+rVV10 relaxation, unconverged, 2 runs (10 atoms, spin-polarised, 31 steps): 57 min (100 k-points) and 58 min (80 k-points) on 16 vCPUs (Intel Xeon).", "Our DFT code, r²SCAN+rVV10 relaxation, 6 runs (10 atoms, spin-polarised): from 4.4 min (36 k-points, 2 steps) to 10 min (192 k-points, 2 steps) on 16 vCPUs (Intel Xeon), summing to 45 min.", "Our DFT code, r²SCAN+rVV10 relaxation, 3 runs (20 atoms, spin-polarised): from 58 min (108 k-points, 2 steps) to 2.7 h (45 k-points, 14 steps) on 32 vCPUs (Intel Xeon), summing to 5.2 h.", "Our DFT code, r²SCAN+rVV10 relaxation, with its SCF unconverged (20 atoms, 108 k-points, spin-polarised): 34 min on 16 vCPUs (Intel Xeon).", "Our DFT code, r²SCAN+rVV10 single point with band energies, 2 runs (10 atoms, 6×6×6 k-mesh, spin-polarised): 7.5 min (bands at 35 k-points) and 7.7 min (bands at 150 k-points) on 16 vCPUs (Intel Xeon).", "Our DFT code, r²SCAN+rVV10 single point with density of states (10 atoms, 40 k-points, 320-point k-mesh for the density of states, spin-polarised): 4.5 min on 16 vCPUs (Intel Xeon).", "Our DFT code, r²SCAN+rVV10+SOC single point with density of states (10 atoms, 40 k-points, 320-point k-mesh for the density of states): 30 min on 16 vCPUs (Intel Xeon).", "Together these used 283 vCPU-hours."]}}